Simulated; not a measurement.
{"formula": "La4AgAuN", "space_group": "Cmcm", "property": "plasma frequency and Fermi velocity", "method": {"name": "r²SCAN", "program": "The DFT code and BoltzTraP2 26.3.1", "known_error": "In our tests on 28 metals, its plasma frequencies missed the measured ones by 13% in the median and were mostly too high, most of all in the magnets Fe and FeSn, at 1.7 and 2.6 times the measured."}, "notes": ["BoltzTraP2 interpolated the bands from 4399 irreducible k-points. The sums over the Fermi surface are at 300 K, without spin–orbit coupling. The plasma frequency is Drude's, unscreened. All electrons are taken to have one mean free path λ, which isn't calculated. Correlations that make electrons heavier are left out."], "structure": {"cell": {"a": 7.212, "b": 14.986, "c": 7.213}, "sites": [["La", "4c", 0, 0.0713, 0.25], ["La", "4c", 0, 0.4237, 0.25], ["La", "8d", 0.25, 0.25, 0], ["Ag", "4c", 0, 0.6213, 0.25], ["Au", "4c", 0, 0.8759, 0.25], ["N", "4c", 0, 0.2535, 0.25]], "relaxed_in": "r²SCAN", "starting_structure": "a calculated one from the Alexandria database"}, "values": {"plasma_frequency_eV": 2.69, "rms_fermi_velocity_1e5_m_per_s": 2.92, "resistivity_times_mean_free_path_1e-16_ohm_m2": 22.4, "lowest_plasma_frequency_eV": 1.58, "highest_plasma_frequency_eV": 3.14, "resistivity_times_mean_free_path_along_best_axis_1e-16_ohm_m2": 17.1, "resistivity_times_mean_free_path_along_worst_axis_1e-16_ohm_m2": 54.1}, "ground_state": {"method": "r²SCAN", "program": "dft", "energy_above_hull_meV_per_atom": 67, "magnetic_order": "none"}, "notes_on_the_results": {"notes": ["The plasma frequency is 3.14 eV along c, 3.07 along a and 1.58 along b, with a root mean square of 2.69. On their own k-mesh, these sums have 0.91 states per eV and atom at the Fermi level.", "The resistivity times λ is 17.1 × 10⁻¹⁶ Ω m² along c, 17.6 along a and 54.1 along b, with a harmonic mean of 22.4."]}, "run_times": {"this_property": ["r²SCAN single point with band energies, 15 runs (14 atoms, 144 k-points): from 25 s (bands at 42 k-points) to 3.0 min (bands at 832 k-points) on 16 vCPUs, summing to 19 min.", "BoltzTraP2, band interpolation and Boltzmann transport, 5 runs (14 atoms, 9 bands): from 2 s (42 irreducible k-points) to 15 s (1,664 irreducible k-points) on 4 vCPUs (Intel Xeon), summing to 27 s.", "BoltzTraP2, band interpolation and Boltzmann transport (14 atoms, 9 bands, 4,399 irreducible k-points): 63 s on 32 vCPUs (Intel Xeon).", "Together these used 5.6 vCPU-hours."]}}